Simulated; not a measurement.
{"material": "amorphous SiO₂/largely crystalline HfO₂ with an oxide layer of 50% Ca and 50% U", "family": "dipole layers between amorphous silica and largely crystalline hafnia", "design": {"dopant": "U", "codopant": "Ca", "share": 50}, "added_cations_1e14_per_cm2": {"Ca": 3.63, "U": 3.63}, "method": "Learned potentials made this structure. NEP89 quenched the two films, and PET-MAD relaxed them, and then, with every mass set to 25 u, melted the middle of the stack at 5000 K, held it at 3200 K for 4.5 ps, cooled it to 1400 K in 9 ps and then to 100 K, and relaxed it. r²SCAN at 500 eV (PAW, Γ point, dipole correction) then relaxed it for up to 12 steps, towards 0.12 eV/Å. Atoms tagged 0 stayed where the potentials put them, and those tagged 2 moved as one body. The undoped stacks' and crystalline oxides' values were calculated beforehand in the DFT code, with the same PAW files. A threshold shift is the vacuum step of a blank, which is the same stack with a layer of HfO₂, less this stack's.", "check_against_measurements": "This method missed its check: for six elements, differences between mean shifts were 0.32 V off, where 0.25 was allowed and predicting no change gives 0.44. That supports a large change's direction, and not its size. The other quantities are unchecked. No measured shift was compared for Ca. No measured shift was compared for U.", "limits": "There is no silicon channel, gate metal or fixed charge, and the layer was put at the interface by hand. The potentials have no explicit long-range electrostatics. PET-MAD's energies favour large dipoles more than r²SCAN's do, so it probably exaggerates differences between layers. The slab's free faces can set its gap. The melt's height is fixed by an assumed volume for each oxide, which the added thickness mostly repeats.", "note": "This is one small glass. Its step scatters from glass to glass by 0.6 to 1.2 V, depending on the layer, so only the mean of many is a prediction. A state's shares are as the DFT code divides it among the atoms, and another division would give other shares.", "zero_of_the_shifts": "The blank only adds HfO₂ to HfO₂, which should shift nothing, yet its vacuum step lies 0.26 ± 0.05 V from that of the stack with no layer, for an unknown cause. So the zero of these shifts is unsure by about that much, and those from the blank were mostly more negative than the measured ones.", "threshold_shift_of_all_cells_V": {"mean": -0.321, "standard_error": 0.074, "cells": 124, "mean_from_the_stack_with_no_layer": -0.041}, "r2SCAN": {"vacuum_step_hafnia_less_silica_eV": 0.105, "slab_gap_eV": 1.553, "highest_filled_state_shares": {"O": 0.95, "Si": 0.0, "Hf": 0.04, "U": 0.0, "Ca": 0.0}, "lowest_empty_state_shares": {"O": 0.08, "Si": 0.0, "Hf": 0.0, "U": 0.92, "Ca": 0.0}, "threshold_shift_V": -0.559, "largest_force_left_eV_per_angstrom": 0.061, "dopants": {"Ca": {"effective_coordination_number": 5.16, "oxygen_bond_angstrom": 2.389, "share_of_its_oxygens_on_Si": 0.43, "share_of_its_oxygens_on_Hf": 0.48}, "U": {"effective_coordination_number": 4.17, "oxygen_bond_angstrom": 1.995, "share_of_its_oxygens_on_Si": 0.22, "share_of_its_oxygens_on_Hf": 0.5}}, "Si_O_Si_bridges": 40, "oxygens_on_one_Si": 16, "O_O_bonds": 0}, "structure_from_the_learned_potentials": {"cell_angstrom": [10.5, 10.5, 30.0], "elements": "O O Si Si Si O O O Si O O Si O O Si O Si O Si Si O O O O O Si O Si O O O O Si O Si Si O O Si O O O O Si O O O O O O Si O O Si O O O O O O Si O Si O Si Si O O O Si Si O O O O O O O Hf O O Hf O Hf O Hf Hf O Hf O Hf Hf O O Hf O O O Hf O O O O O O Hf O O Hf O O Hf O O Hf O Hf O Hf O Hf Hf Hf O Hf O Hf O O O Hf O O O O O O O O O Hf O O Hf O O U O O O O O O Ca U O O O Ca Ca O U Ca O O U O O", "tags": "111000111001100110111010000111100000001000100111101011110011111010111000221111211121221112211211222122211221112111112111122122111212121122111112111111111111111111111111", "positions_angstrom": [[6.047, 8.372, 9.821], [0.533, 2.647, 13.434], [0.946, 6.547, 11.004], [5.177, 0.056, 6.929], [10.236, 8.836, 7.315], [8.065, 0.122, 8.628], [8.053, 1.346, 17.982], [2.051, 7.709, 11.265], [6.681, 0.62, 12.421], [1.141, 4.42, 7.708], [4.697, 5.555, 5.748], [2.04, 7.606, 16.17], [7.545, 9.959, 13.122], [2.021, 5.082, 5.344], [1.091, 3.98, 6.142], [2.408, 9.758, 12.697], [7.5, 8.224, 16.943], [6.965, 6.523, 6.892], [9.306, 10.34, 9.597], [4.971, 4.731, 9.613], [1.041, 6.315, 9.385], [5.476, 10.496, 8.492], [8.256, 6.968, 9.265], [4.266, 1.364, 6.53], [8.49, 2.088, 6.899], [3.159, 6.142, 5.874], [2.283, 10.496, 5.558], [5.3, 9.801, 9.913], [1.801, 4.197, 15.779], [10.166, 1.235, 9.652], [5.423, 6.0, 10.486], [9.384, 10.019, 6.519], [2.674, 8.983, 6.072], [4.204, 9.258, 6.649], [2.622, 1.268, 6.542], [8.585, 3.684, 6.555], [8.774, 4.814, 7.736], [2.877, 6.382, 7.461], [1.383, 1.182, 9.59], [6.706, 0.15, 6.322], [2.934, 7.616, 5.19], [1.292, 8.655, 6.904], [1.764, 2.477, 10.416], [8.154, 0.487, 7.05], [1.854, 2.555, 5.964], [8.723, 9.393, 10.777], [3.304, 4.786, 9.485], [5.589, 1.14, 13.477], [5.478, 3.508, 10.598], [9.471, 7.399, 7.122], [6.897, 3.492, 11.615], [7.084, 4.106, 5.964], [7.484, 7.373, 11.702], [1.334, 9.449, 13.894], [5.926, 0.17, 11.076], [4.967, 7.971, 12.219], [10.009, 3.853, 5.709], [5.543, 4.683, 8.112], [3.783, 5.771, 13.305], [9.981, 7.17, 11.299], [8.66, 7.745, 10.61], [7.198, 6.647, 16.748], [2.454, 9.275, 11.152], [2.164, 1.002, 8.102], [5.927, 7.388, 11.1], [2.068, 5.464, 8.524], [1.116, 5.145, 11.721], [3.771, 9.488, 10.274], [7.492, 1.951, 11.878], [8.352, 6.4, 7.754], [6.032, 5.204, 6.638], [10.206, 9.215, 8.895], [9.394, 3.236, 23.165], [1.888, 10.096, 22.546], [2.357, 1.706, 21.012], [3.305, 2.855, 13.828], [7.304, 4.148, 18.166], [8.131, 4.285, 11.05], [3.331, 8.497, 22.995], [7.539, 4.205, 21.161], [8.353, 8.713, 15.653], [0.033, 8.256, 18.141], [9.972, 8.58, 24.81], [5.949, 3.528, 22.114], [1.919, 1.501, 24.471], [3.1, 1.46, 22.808], [8.416, 8.325, 13.749], [4.992, 5.574, 21.943], [6.316, 2.547, 17.487], [4.148, 3.278, 22.961], [8.705, 1.317, 22.961], [1.335, 10.404, 20.336], [3.318, 8.285, 21.061], [6.829, 4.652, 23.706], [5.984, 0.037, 21.961], [2.48, 4.888, 20.943], [9.785, 6.93, 22.924], [7.231, 7.643, 24.736], [5.956, 6.516, 23.785], [2.054, 8.131, 14.604], [9.899, 10.071, 22.67], [1.523, 3.452, 22.672], [2.0, 8.548, 24.625], [0.914, 8.263, 19.929], [9.909, 3.675, 18.927], [0.645, 6.823, 24.385], [1.742, 6.712, 22.686], [1.966, 8.779, 17.265], [8.356, 5.115, 19.551], [1.496, 0.23, 14.876], [1.911, 4.927, 24.694], [7.119, 10.262, 19.02], [7.698, 0.544, 20.808], [9.485, 4.539, 16.244], [3.72, 2.014, 19.402], [6.212, 9.098, 17.392], [8.738, 5.14, 22.926], [6.801, 1.985, 22.963], [0.898, 3.492, 20.629], [6.895, 6.502, 19.522], [2.334, 6.744, 20.23], [3.042, 5.073, 22.986], [0.531, 3.285, 24.366], [0.348, 2.143, 16.651], [8.401, 8.439, 23.331], [9.914, 1.32, 24.653], [5.546, 7.255, 20.717], [1.918, 2.994, 18.908], [5.91, 9.261, 20.3], [7.398, 10.233, 23.329], [5.224, 2.712, 14.514], [9.935, 5.11, 24.706], [9.713, 6.36, 18.534], [5.415, 8.288, 22.548], [7.426, 6.866, 22.247], [5.508, 0.927, 18.553], [3.96, 6.663, 24.046], [4.326, 10.42, 23.233], [9.952, 4.913, 21.126], [0.082, 10.289, 18.649], [9.97, 1.701, 18.376], [4.796, 3.468, 18.506], [6.326, 3.987, 13.087], [0.706, 10.17, 24.259], [0.537, 6.995, 16.401], [1.461, 10.271, 10.386], [7.316, 5.285, 14.935], [4.134, 6.711, 19.366], [1.765, 5.765, 18.442], [3.389, 6.732, 16.192], [6.593, 7.117, 14.157], [8.846, 6.079, 14.157], [6.996, 3.063, 15.592], [10.125, 3.332, 11.368], [0.442, 4.925, 17.305], [4.644, 1.865, 16.214], [10.326, 9.009, 13.557], [10.475, 1.568, 20.444], [2.918, 3.852, 11.821], [4.136, 10.039, 17.099], [5.466, 5.048, 15.42], [1.602, 2.356, 14.999], [5.268, 5.662, 17.796], [8.492, 8.742, 18.205], [4.942, 1.732, 21.125], [4.342, 7.284, 14.166], [2.845, 0.201, 19.058], [4.657, 8.883, 15.0]]}, "structure_after_r2SCAN": {"cell_angstrom": [10.5, 10.5, 30.0], "elements": "O O Si Si Si O O O Si O O Si O O Si O Si O Si Si O O O O O Si O Si O O O O Si O Si Si O O Si O O O O Si O O O O O O Si O O Si O O O O O O Si O Si O Si Si O O O Si Si O O O O O O O Hf O O Hf O Hf O Hf Hf O Hf O Hf Hf O O Hf O O O Hf O O O O O O Hf O O Hf O O Hf O O Hf O Hf O Hf O Hf Hf Hf O Hf O Hf O O O Hf O O O O O O O O O Hf O O Hf O O U O O O O O O Ca U O O O Ca Ca O U Ca O O U O O", "tags": "111000111001100110111010000111100000001000100111101011110011111010111000221111211121221112211211222122211221112111112111122122111212121122111112111111111111111111111111", "positions_angstrom": [[6.063, 8.471, 9.914], [0.416, 2.694, 13.528], [0.909, 6.546, 10.979], [5.177, 0.056, 6.929], [10.236, 8.836, 7.315], [8.065, 0.122, 8.628], [7.877, 1.384, 18.126], [2.01, 7.707, 11.258], [6.54, 0.714, 12.455], [1.141, 4.42, 7.708], [4.697, 5.555, 5.748], [1.835, 7.646, 16.22], [7.376, 10.007, 13.105], [2.021, 5.082, 5.344], [1.091, 3.98, 6.142], [2.291, 9.744, 12.721], [7.32, 8.295, 17.009], [6.965, 6.523, 6.892], [9.299, 10.33, 9.601], [4.963, 4.775, 9.618], [1.03, 6.329, 9.362], [5.476, 10.496, 8.492], [8.215, 6.969, 9.269], [4.266, 1.364, 6.53], [8.49, 2.088, 6.899], [3.159, 6.142, 5.874], [2.283, 10.496, 5.558], [5.255, 9.863, 9.94], [1.556, 4.246, 15.828], [10.153, 1.232, 9.644], [5.394, 6.083, 10.437], [9.384, 10.019, 6.519], [2.674, 8.983, 6.072], [4.204, 9.258, 6.649], [2.622, 1.268, 6.542], [8.585, 3.684, 6.555], [8.774, 4.814, 7.736], [2.877, 6.382, 7.461], [1.366, 1.191, 9.589], [6.706, 0.15, 6.322], [2.934, 7.616, 5.19], [1.292, 8.655, 6.904], [1.743, 2.482, 10.424], [8.154, 0.487, 7.05], [1.854, 2.555, 5.964], [8.706, 9.392, 10.784], [3.294, 4.8, 9.487], [5.459, 1.253, 13.514], [5.448, 3.589, 10.656], [9.471, 7.399, 7.122], [6.846, 3.568, 11.695], [7.084, 4.106, 5.964], [7.444, 7.39, 11.744], [1.186, 9.493, 13.905], [5.789, 0.324, 11.083], [4.889, 7.968, 12.266], [10.009, 3.853, 5.709], [5.543, 4.683, 8.112], [3.651, 5.805, 13.311], [9.947, 7.158, 11.282], [8.616, 7.741, 10.626], [7.042, 6.706, 16.811], [2.408, 9.274, 11.17], [2.164, 1.002, 8.102], [5.881, 7.436, 11.146], [2.068, 5.464, 8.524], [1.084, 5.139, 11.687], [3.736, 9.482, 10.299], [7.411, 2.019, 11.959], [8.352, 6.4, 7.754], [6.032, 5.204, 6.638], [10.206, 9.215, 8.895], [9.222, 3.234, 23.301], [1.716, 10.095, 22.682], [2.158, 1.712, 21.144], [3.144, 2.943, 13.927], [7.082, 4.179, 18.291], [8.093, 4.334, 11.121], [3.158, 8.495, 23.131], [7.336, 4.208, 21.271], [8.093, 8.816, 15.676], [-0.124, 8.302, 18.262], [9.8, 8.578, 24.946], [5.78, 3.529, 22.28], [1.746, 1.5, 24.607], [2.927, 1.458, 22.944], [8.25, 8.398, 13.788], [4.814, 5.579, 22.084], [6.135, 2.565, 17.608], [3.976, 3.277, 23.097], [8.533, 1.316, 23.097], [1.145, 10.441, 20.477], [3.17, 8.248, 21.201], [6.657, 4.651, 23.842], [5.81, 0.032, 22.109], [2.298, 4.879, 21.059], [9.613, 6.928, 23.06], [7.059, 7.642, 24.872], [5.784, 6.515, 23.921], [1.858, 8.179, 14.658], [9.727, 10.07, 22.806], [1.351, 3.45, 22.808], [1.827, 8.546, 24.761], [0.761, 8.298, 20.036], [9.719, 3.718, 19.001], [0.473, 6.821, 24.521], [1.57, 6.71, 22.822], [1.772, 8.824, 17.316], [8.142, 5.137, 19.683], [1.356, 0.294, 14.873], [1.739, 4.926, 24.83], [6.926, 10.278, 19.151], [7.513, 0.547, 20.92], [9.265, 4.626, 16.349], [3.536, 2.015, 19.547], [6.018, 9.117, 17.499], [8.566, 5.138, 23.062], [6.631, 1.973, 23.09], [0.711, 3.512, 20.774], [6.71, 6.538, 19.626], [2.16, 6.741, 20.366], [2.87, 5.071, 23.122], [0.358, 3.283, 24.502], [0.182, 2.185, 16.716], [8.229, 8.438, 23.467], [9.742, 1.318, 24.789], [5.356, 7.263, 20.854], [1.698, 2.989, 19.029], [5.733, 9.268, 20.424], [7.226, 10.232, 23.465], [5.079, 2.799, 14.603], [9.763, 5.109, 24.842], [9.514, 6.393, 18.632], [5.243, 8.286, 22.684], [7.25, 6.866, 22.375], [5.311, 0.935, 18.663], [3.788, 6.662, 24.182], [4.154, 10.419, 23.369], [9.76, 4.922, 21.234], [-0.078, 10.327, 18.757], [9.802, 1.732, 18.48], [4.581, 3.453, 18.585], [6.262, 4.063, 13.165], [0.534, 10.168, 24.395], [0.339, 7.023, 16.48], [1.439, 10.285, 10.392], [7.195, 5.349, 15.036], [3.952, 6.675, 19.499], [1.547, 5.836, 18.553], [3.176, 6.761, 16.234], [6.457, 7.132, 14.196], [8.701, 6.156, 14.223], [6.816, 3.146, 15.711], [10.073, 3.351, 11.419], [0.225, 4.975, 17.433], [4.479, 1.892, 16.26], [10.166, 9.084, 13.571], [10.269, 1.592, 20.555], [2.886, 3.859, 11.837], [3.956, 10.058, 17.211], [5.293, 5.106, 15.465], [1.475, 2.403, 15.105], [5.103, 5.674, 17.922], [8.335, 8.8, 18.246], [4.751, 1.721, 21.257], [4.184, 7.292, 14.218], [2.661, 0.211, 19.185], [4.5, 8.872, 15.068]]}, "run_times": ["melt and quench of 2 cells with the learned potential PET-MAD, 64 runs (168 atoms): 3,967 to 7,503 s each on 4 vCPUs (AMD EPYC).", "r²SCAN relaxation, 128 runs (168 atoms): 435 to 2,648 s each on 16 vCPUs (AMD EPYC, Intel Xeon).", "HSE06 single point, 4 runs (168 atoms): 721 to 2,052 s each on 16 vCPUs (AMD EPYC, Intel Xeon)."]}